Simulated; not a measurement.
{"formula": "C8H18Cd2Cl4N2O6", "space_group": "P2_1/c", "property": "band gap", "method": {"name": "HSE06, without phonons or spin–orbit coupling, but for the values that name the coupling", "program": "dft", "known_error": "In our tests on crystals other than halides to which it gave 4 to 6 eV, HSE06 missed 14 measured band gaps by 0.4 eV on average, nearly always too narrow, and 28 edges of absorption by as much, either way."}, "values": {"band_gap_eV": 5.75, "gap_type": "direct", "valence_top_at": "Γ", "conduction_bottom_at": "Γ", "least_direct_gap_eV": 5.75, "band_gap_with_spin_orbit_eV": 5.75}, "structure": {"cell": {"a": 8.583, "b": 14.295, "c": 7.196, "beta": 109.87}, "sites": [["N", "4e", 0.1433, 0.0136, 0.179], ["H", "4e", 0.0138, 0.1359, 0.0557], ["H", "4e", 0.0345, 0.5946, 0.7923], ["H", "4e", 0.0862, 0.5093, 0.279], ["H", "4e", 0.141, 0.099, 0.4182], ["H", "4e", 0.2037, 0.1208, 0.0142], ["H", "4e", 0.2271, 0.5323, 0.65], ["H", "4e", 0.3241, 0.1055, 0.3584], ["H", "4e", 0.3704, 0.5631, 0.4172], ["H", "4e", 0.4769, 0.5682, 0.6445], ["Cd", "4e", 0.3592, 0.7464, 0.0287], ["C", "4e", 0.0058, 0.0399, 0.8194], ["C", "4e", 0.0926, 0.0849, 0.0174], ["C", "4e", 0.2302, 0.0579, 0.3752], ["C", "4e", 0.3163, 0.5167, 0.0275], ["O", "4e", 0.3464, 0.003, 0.706], ["O", "4e", 0.3519, 0.5905, 0.9564], ["O", "4e", 0.3701, 0.5864, 0.5465], ["Cl", "4e", 0.1311, 0.7188, 0.1873], ["Cl", "4e", 0.4133, 0.2445, 0.1342]], "relaxed_in": "r²SCAN+rVV10", "starting_structure": "a measured one from the Crystallography Open Database"}, "ground_state": {"method": "r²SCAN+rVV10", "program": "dft", "energy_above_hull_meV_per_atom": 119, "band_gap_eV": 4.87, "magnetic_order": "none"}, "notes_on_the_results": {"notes": ["Spin–orbit coupling doesn't change the gap in r²SCAN on this structure, and so is taken not to change HSE06's."]}, "run_times": {"this_property": ["HSE06 single point with band energies (80 atoms, 8 k-points, bands at 4 k-points): 43 s on 32 vCPUs (AMD EPYC).", "r²SCAN single point, 2 runs (80 atoms): 11 s (12 k-points) and 12 s (48 k-points) on 16 vCPUs (AMD EPYC).", "r²SCAN single point with band energies, 2 runs (80 atoms, 12 k-points): 14 s (bands at 7 k-points) and 48 s (bands at 80 k-points) on 16 vCPUs (AMD EPYC).", "r²SCAN+SOC single point with band energies (80 atoms, 12 k-points, with a search for the band edges over many further k-points): 25 s on 16 vCPUs (AMD EPYC).", "Together these used 52 vCPU-minutes.", "Of these, the runs added for a study of the band edges with spin–orbit coupling (methods run: r²SCAN, r²SCAN+SOC) used 29 vCPU-minutes.", "A calculation may also rest on runs that weren't added for it."]}}